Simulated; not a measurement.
{"material": "amorphous Si₀.₈Ga₀.₂O₁.₉ on 4H-SiC", "family": "amorphous insulators on GaN and silicon carbide", "design": {"channel": "4H-SiC", "host": "Si", "guest": "Ga", "share": 0.2, "nitrogen": 0}, "what": "one cell of amorphous Si₀.₈Ga₀.₂O₁.₉", "formula": "Ga8O76Si32", "method": "Quenched from the melt with the learned potential PET-MAD, which also gave the vibrations, and relaxed with its cell in r²SCAN (our DFT code). The gap with vibrations is from one snapshot, so its difference from the gap at rest is noisy. A gap is at Γ. It passes over one filled level for every 20 anions, and up to as many empty ones that are spread over fewer than ten atoms. The optical permittivity is from r²SCAN in VASP.", "check_against_measurements": {"summary": "Barriers for holes were compared with 18 photoemission values from three groups, mostly of simple oxides on GaN. A change of insulator within one group's values was 0.63 eV off, against 1.03 eV for predicting no change, but among the metal oxides alone it was hardly better than predicting no change. Barriers for electrons failed the same check (1.6 eV off, no better than no change), and oxynitrides, the interface's own dipole and the other properties are unchecked.", "properties": {"barrier for holes": {"bar": "missed, with an error in a change of 0.63 eV, where 0.5 was allowed and predicting no change gives 1.03", "least_change_taken_as_resolved": "0.65 eV"}}, "failed": {"barrier for electrons": "an error in a change of 1.63 eV, against a bar of 0.50 and 1.60 for predicting no change"}}, "known_limit": "Against 12 measured cases on GaN and SiC, ten of this method's conduction edges were within about 0.8 eV, as often high as low. MgO's was about 3 eV too low, and that of an oxide of Al and Ti 1.5 eV too high. So a change in the barrier for electrons between insulators was no better than predicting none.", "caveats": ["By our own rule, a cell is partly crystallised if its cations' strongest Bragg peak is over half a perfect crystal's. Glassy ones have 0.15 to 0.4 of it, and some lie between.", "The hybrid's gaps of these glasses can miss those of real films by about 2 eV either way. Silica's is 9.9 eV against a measured 8.9 (Afanas'ev and Stesmans, 2000), and MgO's barriers on GaN are 2.3 eV for holes and 0.1 for electrons, against a measured 1.2 and 2.8 (Supardan and colleagues, 2019)."], "quench_ps": 13.8, "partly_crystallised": false, "density_g_cm3": 2.515, "optical_permittivity_zz": 2.216, "gap_ev": {"r2scan": 3.903, "hse06": 5.142, "dielectric_dependent_pbe0": 8.076, "dielectric_dependent_pbe0_with_vibrations": 7.857}, "cations": {"Ga": {"anions_around": 4.125, "median_bond_angstrom": 1.835}, "Si": {"anions_around": 4.0, "median_bond_angstrom": 1.619}}, "largest_force_left_ev_angstrom": 0.045, "structure_from_learned_potential": {"lattice_angstrom": [[12.048, 0.0, 0.0], [0.0, 12.048, 0.0], [0.0, 0.0, 12.048]], "sites_fractional": [["O", 0.4972, 0.5125, 0.0991], ["O", 0.173, 0.5771, 0.6371], ["O", 0.0523, 0.4153, 0.5785], ["O", 0.43, 0.601, 0.2923], ["Si", 0.4427, 0.595, 0.4253], ["O", 0.4632, 0.1169, 0.6656], ["O", 0.2406, 0.886, 0.7866], ["Si", 0.9235, 0.1205, 0.4203], ["Si", 0.9643, 0.2211, 0.9779], ["Si", 0.7167, 0.5772, 0.2136], ["O", 0.8532, 0.9383, 0.9355], ["Ga", 0.6498, 0.6519, 0.5742], ["Si", 0.2113, 0.9076, 0.1031], ["O", 0.2514, 0.9805, 0.9947], ["Si", 0.5746, 0.2369, 0.9537], ["O", 0.0188, 0.5672, 0.2271], ["Si", 0.9605, 0.3642, 0.4974], ["Si", 0.7754, 0.6002, 0.966], ["Si", 0.2008, 0.9854, 0.8716], ["Si", 0.9394, 0.567, 0.3338], ["O", 0.9401, 0.44, 0.389], ["O", 0.7851, 0.6962, 0.5257], ["O", 0.8778, 0.205, 0.0814], ["O", 0.6333, 0.3237, 0.4488], ["Si", 0.9149, 0.6955, 0.541], ["Si", 0.0549, 0.5228, 0.6629], ["O", 0.5373, 0.6745, 0.4737], ["O", 0.6586, 0.9218, 0.3204], ["O", 0.4837, 0.2944, 0.22], ["O", 0.2868, 0.2786, 0.1075], ["O", 0.0687, 0.9682, 0.8856], ["Ga", 0.3015, 0.1255, 0.6815], ["O", 0.8538, 0.3337, 0.5685], ["O", 0.511, 0.3267, 0.6268], ["O", 0.7229, 0.8614, 0.1], ["O", 0.1692, 0.7886, 0.0709], ["Si", 0.3825, 0.6403, 0.8249], ["Si", 0.4016, 0.218, 0.1379], ["O", 0.3205, 0.6208, 0.4773], ["O", 0.9439, 0.0359, 0.5214], ["O", 0.5366, 0.9671, 0.1481], ["O", 0.4669, 0.1958, 0.0222], ["O", 0.9789, 0.6545, 0.4279], ["O", 0.3784, 0.1054, 0.2044], ["O", 0.1665, 0.0489, 0.3894], ["Si", 0.6653, 0.9459, 0.1854], ["O", 0.1391, 0.1903, 0.2373], ["O", 0.6826, 0.1673, 0.991], ["O", 0.2181, 0.5608, 0.1251], ["O", 0.2726, 0.6598, 0.8953], ["O", 0.2427, 0.2162, 0.5818], ["O", 0.1195, 0.9771, 0.1763], ["Si", 0.154, 0.2661, 0.1275], ["Si", 0.7618, 0.845, 0.9708], ["O", 0.5971, 0.3661, 0.991], ["O", 0.6737, 0.177, 0.6447], ["Si", 0.5625, 0.9837, 0.395], ["O", 0.1194, 0.9677, 0.6227], ["O", 0.321, 0.8996, 0.1795], ["O", 0.0962, 0.3818, 0.1534], ["O", 0.7404, 0.0571, 0.1739], ["Ga", 0.7424, 0.2444, 0.5302], ["Si", 0.0951, 0.5152, 0.1286], ["O", 0.8557, 0.5269, 0.8883], ["Ga", 0.2701, 0.6774, 0.0453], ["O", 0.8007, 0.1659, 0.4141], ["O", 0.969, 0.0725, 0.3048], ["O", 0.4126, 0.7074, 0.0974], ["O", 0.2281, 0.7806, 0.5867], ["O", 0.9336, 0.1326, 0.882], ["O", 0.5138, 0.9136, 0.7401], ["O", 0.0901, 0.204, 0.0256], ["O", 0.4655, 0.4636, 0.4579], ["O", 0.6342, 0.734, 0.6991], ["Si", 0.7515, 0.1715, 0.108], ["Si", 0.2735, 0.6529, 0.5971], ["Si", 0.4765, 0.9788, 0.6339], ["Si", 0.42, 0.9773, 0.2157], ["O", 0.2412, 0.1008, 0.8127], ["O", 0.3678, 0.6504, 0.6905], ["Ga", 0.1544, 0.1628, 0.4812], ["Si", 0.9421, 0.0007, 0.8581], ["O", 0.6161, 0.668, 0.1969], ["Ga", 0.587, 0.3933, 0.1479], ["O", 0.5525, 0.9559, 0.5278], ["Si", 0.9763, 0.4722, 0.9034], ["O", 0.8156, 0.6067, 0.2981], ["O", 0.4434, 0.9478, 0.3447], ["O", 0.6529, 0.5979, 0.9159], ["Ga", 0.539, 0.5102, 0.9468], ["Si", 0.5575, 0.2194, 0.6905], ["O", 0.5522, 0.2326, 0.8228], ["Si", 0.4859, 0.6301, 0.1742], ["O", 0.4739, 0.7359, 0.8552], ["O", 0.9227, 0.9732, 0.7271], ["O", 0.6444, 0.4983, 0.5887], ["O", 0.6576, 0.8529, 0.8873], ["O", 0.047, 0.4833, 0.79], ["O", 0.9552, 0.3416, 0.9253], ["O", 0.7721, 0.5507, 0.0924], ["Si", 0.5745, 0.7998, 0.7949], ["O", 0.822, 0.7262, 0.9656], ["O", 0.6903, 0.2621, 0.1898], ["O", 0.0356, 0.5301, 0.008], ["Si", 0.9837, 0.9438, 0.6116], ["Si", 0.1009, 0.0665, 0.2715], ["Ga", 0.6043, 0.2429, 0.3182], ["O", 0.573, 0.1159, 0.3851], ["O", 0.3366, 0.9737, 0.6145], ["O", 0.0126, 0.2318, 0.456], ["Si", 0.5626, 0.4124, 0.5325], ["O", 0.956, 0.6096, 0.6377], ["O", 0.4324, 0.5165, 0.8477], ["O", 0.6581, 0.4645, 0.2578], ["O", 0.963, 0.8198, 0.5716], ["Si", 0.228, 0.8924, 0.654]]}, "structure_after_r2scan": {"lattice_angstrom": [[12.167, -0.177, 0.244], [-0.177, 12.214, -0.078], [0.244, -0.078, 11.881]], "sites_fractional": [["O", 0.5102, 0.5205, 0.0882], ["O", 0.1981, 0.5519, 0.6214], ["O", 0.0436, 0.4189, 0.5691], ["O", 0.4455, 0.5868, 0.2898], ["Si", 0.4608, 0.5905, 0.4236], ["O", 0.4513, 0.1118, 0.6702], ["O", 0.2277, 0.8781, 0.7989], ["Si", 0.9206, 0.1195, 0.4266], ["Si", 0.9582, 0.2351, 0.9673], ["Si", 0.7231, 0.5815, 0.2102], ["O", 0.8427, 0.9548, 0.9391], ["Ga", 0.6586, 0.6405, 0.5779], ["Si", 0.2067, 0.8992, 0.1117], ["O", 0.2384, 0.9774, 0.0034], ["Si", 0.5718, 0.2376, 0.9533], ["O", 0.0179, 0.5668, 0.2181], ["Si", 0.9528, 0.3665, 0.4898], ["Si", 0.7908, 0.6119, 0.9594], ["Si", 0.1903, 0.9816, 0.8807], ["Si", 0.9391, 0.5673, 0.3292], ["O", 0.9352, 0.442, 0.382], ["O", 0.8037, 0.6634, 0.548], ["O", 0.8703, 0.215, 0.0738], ["O", 0.6291, 0.3271, 0.4484], ["Si", 0.93, 0.6921, 0.5433], ["Si", 0.0717, 0.5215, 0.6539], ["O", 0.5671, 0.6586, 0.4609], ["O", 0.6456, 0.9316, 0.3176], ["O", 0.4741, 0.3054, 0.2225], ["O", 0.2815, 0.2768, 0.1062], ["O", 0.0579, 0.9716, 0.8946], ["Ga", 0.2901, 0.1159, 0.6821], ["O", 0.8429, 0.3372, 0.5607], ["O", 0.4968, 0.3187, 0.6269], ["O", 0.7025, 0.8701, 0.0945], ["O", 0.1795, 0.7772, 0.0774], ["Si", 0.3959, 0.6328, 0.8282], ["Si", 0.3933, 0.2237, 0.1431], ["O", 0.3469, 0.6385, 0.4772], ["O", 0.9757, 0.0504, 0.5303], ["O", 0.5268, 0.9839, 0.1507], ["O", 0.466, 0.1982, 0.0295], ["O", 0.9851, 0.654, 0.4218], ["O", 0.3695, 0.115, 0.2149], ["O", 0.1622, 0.0538, 0.3814], ["Si", 0.6529, 0.9579, 0.1822], ["O", 0.1215, 0.1724, 0.2125], ["O", 0.6783, 0.1702, 0.9844], ["O", 0.227, 0.5559, 0.1364], ["O", 0.2884, 0.6445, 0.9067], ["O", 0.2215, 0.1982, 0.5891], ["O", 0.1064, 0.9551, 0.1852], ["Si", 0.1477, 0.2663, 0.1224], ["Si", 0.7537, 0.8558, 0.9669], ["O", 0.5997, 0.366, 0.9865], ["O", 0.6601, 0.1781, 0.6431], ["Si", 0.553, 0.9939, 0.3966], ["O", 0.1225, 0.9522, 0.6274], ["O", 0.3148, 0.9076, 0.1858], ["O", 0.102, 0.379, 0.172], ["O", 0.7344, 0.0646, 0.1677], ["Ga", 0.7324, 0.2448, 0.5272], ["Si", 0.1054, 0.507, 0.1327], ["O", 0.8908, 0.5572, 0.8892], ["Ga", 0.283, 0.6725, 0.0575], ["O", 0.7946, 0.1419, 0.4348], ["O", 0.9606, 0.0626, 0.3109], ["O", 0.4213, 0.7113, 0.1098], ["O", 0.2248, 0.7649, 0.6017], ["O", 0.9364, 0.1409, 0.8728], ["O", 0.5063, 0.9112, 0.7437], ["O", 0.0839, 0.231, 0.009], ["O", 0.4638, 0.4619, 0.4653], ["O", 0.6306, 0.7437, 0.6851], ["Si", 0.7441, 0.178, 0.1021], ["Si", 0.2876, 0.648, 0.5989], ["Si", 0.469, 0.9763, 0.6395], ["Si", 0.4098, 0.9893, 0.2226], ["O", 0.2369, 0.0925, 0.8197], ["O", 0.3758, 0.651, 0.6949], ["Ga", 0.1283, 0.1451, 0.4938], ["Si", 0.9385, 0.0089, 0.8597], ["O", 0.6264, 0.6707, 0.1947], ["Ga", 0.5837, 0.3988, 0.1444], ["O", 0.5465, 0.9614, 0.5295], ["Si", 0.9903, 0.4754, 0.8989], ["O", 0.8181, 0.6079, 0.298], ["O", 0.4327, 0.9599, 0.3518], ["O", 0.6784, 0.5865, 0.8977], ["Ga", 0.5579, 0.5086, 0.9341], ["Si", 0.5441, 0.2163, 0.6909], ["O", 0.5407, 0.2312, 0.8246], ["Si", 0.4981, 0.6316, 0.1722], ["O", 0.4861, 0.7292, 0.8602], ["O", 0.9235, 0.9716, 0.7286], ["O", 0.6333, 0.4917, 0.6044], ["O", 0.6595, 0.8601, 0.8763], ["O", 0.0621, 0.4804, 0.7818], ["O", 0.9386, 0.3517, 0.9128], ["O", 0.7829, 0.5626, 0.0863], ["Si", 0.5748, 0.8038, 0.7893], ["O", 0.817, 0.7425, 0.962], ["O", 0.6785, 0.2648, 0.186], ["O", 0.0619, 0.5078, 0.005], ["Si", 0.9889, 0.9418, 0.6127], ["Si", 0.0908, 0.057, 0.2688], ["Ga", 0.5881, 0.2509, 0.3168], ["O", 0.5669, 0.1246, 0.3869], ["O", 0.3324, 0.9613, 0.622], ["O", 0.0022, 0.2359, 0.4494], ["Si", 0.5553, 0.4091, 0.5394], ["O", 0.9959, 0.6263, 0.6374], ["O", 0.4506, 0.5136, 0.8396], ["O", 0.6618, 0.4681, 0.2498], ["O", 0.9554, 0.8257, 0.5606], ["Si", 0.2249, 0.8791, 0.6642]]}, "run_times": ["r²SCAN and HSE06 on the channel's crystal in our DFT code (8 atoms): 8 s on 16 vCPUs (Intel Xeon).", "melt, quench and vibrations of the glass with PET-MAD, 6 runs (116 atoms): 928 to 2,333 s each on 4 vCPUs (AMD EPYC, Intel Xeon).", "r²SCAN relaxation of the glass in our DFT code, 6 runs (116 atoms): 116 to 770 s each on 16 vCPUs (AMD EPYC, Intel Xeon).", "levels of the glass in our DFT code, once with HSE06 and twice with dielectric-dependent PBE0, 6 runs (116 atoms): 387 to 1,150 s each on 16 vCPUs (AMD EPYC, Intel Xeon).", "melt and quench of the insulator on the channel with PET-MAD, 10 runs (296 atoms): 733 to 2,081 s each on 16 vCPUs (AMD EPYC, Intel Xeon).", "r²SCAN relaxation of the stack in our DFT code, 10 runs (392 atoms): 234 to 680 s each on 16 vCPUs (Intel Xeon)."]}